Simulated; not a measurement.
{"formula": "Ba3NpZr2O9", "space_group": "P-3m1", "property": "magnetic ordering temperature, exchange couplings and magnons", "method": {"name": "r²SCAN+U (U = 1 eV on Np) fit to collinear orders' energies, with a classical Monte Carlo", "program": "The DFT code and UppASD 6.0.2", "known_error": "Our tests had too few crystals with such spins to give its error."}, "notes": ["These values belong to the calculated collinear order, which may well not be the real one, and another order would have others.", "The couplings are from the energies of collinear orders, with the relaxed crystal held. 6 runs were made, in cells of up to 30 atoms. The k-meshes have 18 to 36 points.", "The Curie–Weiss temperature is much rougher than an ordering temperature, and can have the wrong sign where couplings compete.", "With the same couplings, quantum spins S would have mean-field and Curie–Weiss temperatures (S + 1)/S times as large as these classical ones.", "With a U the couplings and magnons may still be too strong. Classical spins order too low, which can hide that in the temperature.", "The remaining notes are on the crystal's structure and ground state.", "The ground state's moments on neptunium are the spins alone, without the orbital moments that spin–orbit coupling brings. The real moments on neptunium, and their order, may be quite different, or they may vanish.", "With spin–orbit coupling a gap in r²SCAN+U is usually too narrow, so it needn't be nearer the real one than the gap without.", "r²SCAN+U can choose the wrong magnetic order, or give one to a crystal that really has none."], "caution": "Some of these results are doubtful; see the notes after them.", "structure": {"cell": {"a": 6.05, "c": 7.434}, "sites": [["Ba", "1a", 0, 0, 0], ["Ba", "2d", "1/3", "2/3", 0.3264], ["Np", "1b", 0, 0, 0.5], ["Zr", "2d", "1/3", "2/3", 0.8388], ["O", "3e", 0.5, 0, 0], ["O", "6i", 0.1715, 0.8285, 0.6754]], "relaxed_in": "r²SCAN+U (U = 1 eV on Np)", "starting_structure": "a calculated one from the Alexandria database"}, "values": {"neel_temperature_K": null}, "ground_state": {"method": "r²SCAN+U", "program": "dft", "energy_above_hull_meV_per_atom": 19, "magnetic_order": "antiferromagnetic", "kind_of_order_is_decided_in_this_method": false}, "notes_on_the_results": {"notes": ["Because of the f moments of Np, none of the figures below is given as a value.", "They are fitted to E = −Σ J e·e over pairs of unit vectors, so a positive J favours parallel spins. There are 2 couplings, out to 7.4 Å, which take in those of longer bonds. Of the couplings, 1 is too small to tell from none, and taken as none. The fit misses the energies by 0.02 meV per spin, where those energies span 0.51 meV per spin. So large a misfit could hide weak couplings that matter, so the results are rough. The spins are Np 3.0 μB, by the orders' net moments. Spin–orbit coupling is left out, and the functional describes the f moments of Np badly, so what follows may be far from the truth.", "The chief couplings in meV, each with the first atom's number of such neighbours and how their spins lie: Np–Np −0.12 (6 at 6.05 Å, 67% opposed).", "All of one atom's couplings add up to: Np +0.24 meV. In such a sum each counts as positive where it favours this order. In the model, parallel spins lie 0.48 meV per spin above this order, with the structure held.", "Cooled in UppASD, the model ends in a spiral or canted state, 0.06 meV per spin below this order. That gain is 33.3% of the cooled state's energy. In that state the Np–Np pairs at 6.05 Å that are parallel in this order have a mean cosine of −0.50, and the Np–Np pairs at 6.05 Å that are opposed in this order have a mean cosine of −0.50.", "In a classical Monte Carlo (UppASD) the cooled state orders at 0.42 K, against 1.4 K in mean field. That state isn't the collinear order that was calculated. In one direction its order has next to no stiffness, since its layers or chains are hardly coupled or since couplings cancel, and a lone layer or chain of such spins never quite orders. So the Monte Carlo's figure is only an estimate: the temperature at which the order spreads across the finite sample that was simulated, or across one of its layers. Whether and where the real crystal orders would depend on its anisotropy and on quantum fluctuations, which are left out. The Curie–Weiss temperature is −2.8 K for these classical spins.", "The remaining notes are on the crystal's structure and ground state.", "The magnetic order is undecided, since the lowest states are too close to rank with confidence.", "The gap depends on the order: in r²SCAN+U and on the same k-points, another state, with a net moment of 3.0 μB per formula unit, has a gap that is 0.11 eV narrower."]}, "run_times": {"this_property": ["r²SCAN+U single point, 6 runs (30 atoms, spin-polarised): from 17 s (24 k-points) to 43 s (18 k-points) on 16 vCPUs (Intel Xeon), summing to 3.0 min.", "UppASD, classical Heisenberg Monte Carlo temperature scan with the model's ground state (2 spins and 6 couplings per cell, supercells of some thousands of spins): 57 s on 16 vCPUs (AMD EPYC).", "Together these used 64 vCPU-minutes."]}}